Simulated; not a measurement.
{"formula": "Ag5BiS4", "space_group": "Immm", "property": "relaxed structure and formation energy", "method": {"name": "r²SCAN", "program": "dft", "known_error": "On compounds other than oxides and halides in our tests, it missed measured formation enthalpies by 0.06 eV per atom and volumes by 1.6% on average. Its competing phases and elements may have used any of our builds. Put on one zero, their energies agreed within 0.13 meV per atom in nine of ten, but about one magnetic run in fifty ended in another state."}, "notes": ["A learned potential took the relaxation's first steps, and DFT finished it. No distortion of lower symmetry was looked for, except any that an order of spins or orbitals brings, so the crystal may be unstable against one.", "The values with spin–orbit coupling rest on a further run, with no atom moved. All the others leave it out. In our tests on four compounds of Pb, formation energies lay 0.12 eV per atom below measured enthalpies on average without the coupling, and 0.03 below with it.", "The hull is built from a list of measured and predicted phases of these elements, in the same method. Most of those were relaxed by a learned potential and then loosely by DFT, which in a few left the potential's cell as it was.", "In our tests the cohesive energies of 22 transition metals missed by 0.4 eV per atom on average, and a compound carries its elements' errors in proportion.", "Without spin–orbit coupling, which lowers free atoms of Tl, Pb, Bi and Po, the cohesive energy is too high.", "A label such as Ag1 counts that element's sites, in the structure's order.", "The formation energy is relative to fcc Ag, rhombohedral Bi and orthorhombic S₈.", "Its two gaps alone don't show whether spin–orbit coupling has inverted the bands.", "r²SCAN puts Cu's and Ag's filled d levels too high, so such a compound's gap is typically 0.6 to 1.1 eV too narrow, and can close.", "With spin–orbit coupling a gap in r²SCAN is usually too narrow, unless the bands are inverted, so it needn't be nearer the real one than the gap without."], "caution": "Some of these results are doubtful; see the notes after them.", "structure": {"cell": {"a": 4.027, "b": 7.499, "c": 14.304}, "sites": [["Ag", "2a", 0, 0, 0], ["Ag", "8l", 0, 0.2548, 0.3201], ["Bi", "2d", 0.5, 0, 0.5], ["S", "4h", 0, 0.2678, 0.5], ["S", "4j", 0.5, 0, 0.3027]], "relaxed_in": "r²SCAN", "before_relaxation": {"source": "a calculated one from the Alexandria database", "space_group": "Immm", "cell": {"a": 4.076, "b": 7.511, "c": 14.389}, "sites": [["Ag", "2a", 0, 0, 0], ["Ag", "8l", 0, 0.2486, 0.3203], ["Bi", "2d", 0.5, 0, 0.5], ["S", "4h", 0, 0.2687, 0.5], ["S", "4j", 0.5, 0, 0.3019]]}}, "values": {"formation_energy_eV_per_atom": -0.132, "energy_above_hull_meV_per_atom": 71, "cohesive_energy_eV_per_atom": 2.98, "band_gap_eV": 0.59, "gap_is_direct": false, "least_direct_gap_eV": 0.82, "density_g_per_cm3": 6.74, "volume_Å3_per_atom": 21.6, "magnetic_order": "none", "formation_energy_with_spin_orbit_eV_per_atom": -0.1, "band_gap_with_spin_orbit_eV": 0.35, "least_direct_gap_with_spin_orbit_eV": 0.61, "dimensions_of_bonding": 3, "is_polar": false, "nearest_neighbours_Å": {"Ag–S": 2.54, "Bi–S": 2.82}, "neighbours": {"Ag1": "4 S at 2.66 Å [AgS₄ square, angles 82 to 98°]", "Ag2": "4 S (1 at 2.54, 1 at 2.57 and 2 at 2.79 Å) and 2 Ag at 2.84 Å [AgS₄, with angles of 93, 97, 116 and 132°]", "Bi": "6 S (2 at 2.82 and 4 at 2.84 Å) [BiS₆ octahedron]", "S1": "4 Ag (2 at 2.57 and 2 at 2.66 Å) and 2 Bi at 2.84 Å", "S2": "6 Ag (2 at 2.54 and 4 at 2.79 Å) and 1 Bi at 2.82 Å"}, "shortest_distances_of_other_pairs_Å": {"Ag–Bi": 3.75}, "lowest_mixture_of_other_formulas": [{"formula": "Ag2S", "space_group": "Cmcm", "share_of_atoms": 0.6, "formation_energy_eV_per_atom": -0.125, "structure_is_from": "the Materials Project"}, {"formula": "AgBiS2", "space_group": "P3_121", "share_of_atoms": 0.4, "formation_energy_eV_per_atom": -0.32, "structure_is_from": "our own calculations"}], "energy_above_that_mixture_meV_per_atom": 71}, "notes_on_the_results": {"notes": ["With a gap as narrow as this crystal's, r²SCAN can put the wrong valley lowest, as it does in Ge.", "Through its 4 S, Ag1 shares edges with 2 Ag and 2 Bi, and corners with 8 Ag (Ag–S–Ag 91°) and 4 Bi. Through its 4 S, Ag2 shares edges with 3 Ag and 2 Bi, and corners with 12 Ag (Ag–S–Ag 91 to 176°) and 1 Bi. Through its 6 S, Bi shares edges with 10 Ag and 2 Bi, and corners with 8 Ag.", "Another structure of this formula, one built by analogy in space group Cmc2_1, lies 52 meV per atom below the crystal. That structure has a formation energy of −0.184 eV per atom and 21.4 Å³ per atom, and is listed with 20 atoms in its primitive cell. On its own mesh of k-points, that structure's gap is 0.8 eV in r²SCAN (a full calculation, which looks between those k-points, may find it up to 1 eV narrower, or closed).", "No moments survive from a start with parallel spins.", "The band gap is indirect, from a point near k = (0.2, 0.48, 0.02) to the zone-boundary point k = (0, 0.5, 0.5). The least direct gap lies at a point near k = (0, 0, 0.34). Here k is in the reciprocal axes of the conventional cell."]}, "run_times": {"relaxation_and_ground_state": ["The learned potential PET-MAD, first guess at the structure, which DFT may not use (10 atoms): 9 s on 4 vCPUs (Intel Xeon).", "r²SCAN single point, 3 runs (10 atoms): from 8 s (72 k-points) to 15 s (192 k-points) on 4 vCPUs (AMD EPYC), summing to 35 s.", "r²SCAN relaxation (10 atoms, 80 k-points, 5 steps): 23 s on 4 vCPUs (AMD EPYC).", "r²SCAN single point with band energies (10 atoms, 120 k-points, bands at 117 k-points): 10 s on 16 vCPUs (AMD EPYC).", "r²SCAN single point with band energies, 2 runs (10 atoms, 120 k-points): 15 s (bands at 25 k-points) and 18 s (bands at 38 k-points) on 4 vCPUs (AMD EPYC).", "r²SCAN+SOC single point with band energies, 2 runs (10 atoms, 72 k-points): 9 s (bands at 11 k-points) and 14 s (with a search for the band edges over many further k-points) on 16 vCPUs (AMD EPYC).", "Together these used 15 vCPU-minutes."]}}